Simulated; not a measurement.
{"formula": "HfZr2Ni3PdAs4", "space_group": "Pm", "property": "plasma frequency and Fermi velocity", "method": {"name": "r²SCAN", "program": "The DFT code and BoltzTraP2 26.3.1", "known_error": "In our tests on 28 metals, its plasma frequencies missed the measured ones by 13% in the median and were mostly too high, most of all in the magnets Fe and FeSn, at 1.7 and 2.6 times the measured."}, "notes": ["BoltzTraP2 interpolated the bands from 819 irreducible k-points. The sums over the Fermi surface are at 300 K, without spin–orbit coupling. The plasma frequency is Drude's, unscreened. All electrons are taken to have one mean free path λ, which isn't calculated. Correlations that make electrons heavier are left out."], "caution": "Some of these results are doubtful; see the notes after them.", "values": {"plasma_frequency_eV": 1.07, "rms_fermi_velocity_1e5_m_per_s": 2.42, "resistivity_times_mean_free_path_1e-16_ohm_m2": 114, "lowest_plasma_frequency_eV": 0.9, "highest_plasma_frequency_eV": 1.18, "resistivity_times_mean_free_path_along_best_axis_1e-16_ohm_m2": 94.4, "resistivity_times_mean_free_path_along_worst_axis_1e-16_ohm_m2": 154}, "structure": {"cell": {"a": 6.451, "b": 3.827, "c": 7.4, "beta": 90.73}, "sites": [["Hf", "1a", 0, 0, 0], ["Zr", "1b", 0.0566, 0.5, 0.3698], ["Zr", "1b", 0.5568, 0.5, 0.5058], ["Ni", "1a", 0.3845, 0, 0.2417], ["Ni", "1a", 0.8846, 0, 0.6278], ["Ni", "1b", 0.679, 0.5, 0.1274], ["Pd", "1b", 0.1546, 0.5, 0.7535], ["As", "1a", 0.2742, 0, 0.5577], ["As", "1a", 0.7599, 0, 0.3068], ["As", "1b", 0.305, 0.5, 0.069], ["As", "1b", 0.7568, 0.5, 0.8159]], "relaxed_in": "r²SCAN", "starting_structure": "a calculated one from the Open Quantum Materials Database"}, "ground_state": {"method": "r²SCAN", "program": "dft", "energy_above_hull_meV_per_atom": 50, "magnetic_order": "none"}, "notes_on_the_results": {"notes": ["The plasma frequency is 1.18 eV along b, 1.09 at 4° from [101] and 0.90 at 4° from [10−1], with a root mean square of 1.07. On their own k-mesh, these sums have 0.12 states per eV and atom at the Fermi level.", "The resistivity times λ is 94.4 × 10⁻¹⁶ Ω m² along b, 108 at 5° from [101] and 154 at 3° from [10−1], with a harmonic mean of 114.", "In this method it has few carriers, whose number rests on a slight overlap of the bands, so these figures are only rough."]}, "run_times": {"this_property": ["r²SCAN single point with band energies, 5 runs (11 atoms, 240 k-points): from 35 s (bands at 120 k-points) to 71 s (bands at 819 k-points) on 16 vCPUs (Intel Xeon), summing to 4.4 min.", "BoltzTraP2, band interpolation and Boltzmann transport, 3 runs (11 atoms): from 3 s (5 bands, 120 irreducible k-points) to 4 s (4 bands, 819 irreducible k-points) on 4 vCPUs (AMD EPYC), summing to 10 s.", "Together these used 71 vCPU-minutes."]}}